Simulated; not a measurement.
{"film": "amorphous In–W oxide (In:W = 5:1)", "defect": "one H in an oxygen vacancy", "series": "Single H atoms in oxygen vacancies in amorphous In–W oxide (In:W = 5:1), from site to site", "method": "Plane-wave PAW DFT in our DFT code, at the one k-point (¼, ¼, ¼) and at the film's own fixed lattice. r²SCAN found the structures, with the middle of a smooth cutoff at 330 eV in the searches and then at 540 eV. HSE06, DD-PBE0 and HISS are single points at those structures, at 510 eV. DD-PBE0 has 1/ε∞ = 0.258 of exact exchange, by the film's calculated ε∞, and HISS is a double range-separated hybrid. An even number of electrons was relaxed without spin, and then tested for a lower magnetic state in r²SCAN, but in the hybrids' single points only at saddles with a narrow gap, and where W has about a fifth or more of r²SCAN's highest filled level. \"HSE06, relaxed\" is no single point, but has each structure converged again in HSE06. At each charge DFT relaxed starting structures about the site, and for a full shell that stayed there a learned potential proposed more. The lowest form at the site was taken, which needn't be the lowest in the cell. Where hops were searched, it then settled, step by step, into any lower minimum that it reaches with its electrons kept, either over less than 0.2 eV or, if that minimum is no hop away, by a way no higher than its lowest hop. Values are for the settled form unless they say otherwise. No search was made for single electrons on one or two W ions, which r²SCAN may not hold. Only forms with the H on metal were searched, and a hydroxyl beside trapped electrons may lie lower, as one did by 1.1 eV in r²SCAN in a cell of amorphous SnO₂. Further electrons count as the defect's if a metal within 4.2 Å of the H has a good share of them, so their trap may be a new bond beside it. Some starts at −1 moved metals, an O or the H by 1 to 3 Å to make room for one, and how fast such a form arises is unknown. The learned potential followed up only the first round of those starts, and only where that gave a new or lower form. A formation energy has the Fermi level at the conduction edge, counts O from ½O₂ and H from ½H₂ at rest, and has Kumagai and Oba's correction for a charge's images. A level (q/q′) is the Fermi level at which those charges tie. Levels are counted from the same method's conduction edge in the perfect cell, with its atoms at rest, so a negative one is in the gap and a positive one in the band. That edge is at Γ, from a 2×2×2 mesh. Electrons that spread over more than a quarter of the atoms are the band's, and give no value. Atoms' shares and charges, lengths and harmonic wavenumbers are r²SCAN's. A free energy adds the ideal gas and three modes for each atom that comes or goes, and no other change in the film's vibrations or edges. To see whether the glass itself had relaxed, each full shell's form was undone, with any missing O put back in the best of up to 25 holes. A form one hop away wasn't, and may include such a gain. It's the end of one of the lowest few hops, and others may end lower. A metal counts as bonded to O and to H within 2.65 and 2.45 Å for In and 2.55 and 2.25 Å for W. A bond to O is broken or made if it passes that by 0.15 Å on both sides. Coordinates are in Å from the O, the vacant site, the H or the middle of two H.", "film's_making": "The film is modelled by 6 cubic and periodic cells of 165 atoms, with no surface and no hydrogen of their own. They're fully oxidised (In at +3, W at +6), so no cation dopes them, and they have no carriers. A learned potential cooled each from a melt, at 30 K/ps from 1,900 to 700 K, at no pressure. Its cations began mixed at random, and cells so small can't show whether they would separate. r²SCAN relaxed the cells to zero pressure, though a cube keeps a shear stress, mostly of 1 to 2 GPa, and aged them: it put a vacancy (neutral, and +2) or a proton at each O, or a hydride beside each metal atom, relaxed, undid that and relaxed again, and kept forms that were over 0.04 eV lower with no O–O or metal–metal bond. A wider search can still find lower ones. A sputtered or ALD film isn't made so, and its structure may differ.", "known_errors": "A random sample of defects was repeated, across some tens of amorphous oxides of In or Sn with various other cations. At the same structures, 34 r²SCAN levels differed in VASP by 0.03 eV, and 70 formation energies by 0.05 (root mean squares; 2 and 4% of the gap). From each method's conduction edge, 136 levels lay on average 0.53 eV higher in r²SCAN than in the RPA with G₀W₀'s edge, and 0.38 higher in HSE06 (20 and 14% of G₀W₀'s gap). DD-PBE0's and HISS's differed from the RPA's by 2 and 4% of it (root mean squares), though their gaps are 19 and 23% wider. None of those was a one-electron level, or that of a hydroxyl's own search. The following tests are of the same methods in amorphous In–Ga–Zn oxides, and not in this film. At 34 sites r²SCAN's search was repeated with twice the effort and another seed. Of their 60 forms, 49 kept their energy within 0.05 eV. Seven came out lower, by up to 0.4 eV (about 30% of r²SCAN's gap), and four higher, by up to 0.75. Forms in five compositions were relaxed again in cells eight times as large, in r²SCAN at the lower cutoff and with no new search. Some bare vacancies then gave their electrons to the band, and fell by 0.4 to 1.5 eV (30% of r²SCAN's gap or more), so the small cell can hold forms that a film wouldn't. They were all three neutral ones whose filled level lay within 0.3 eV of the conduction edge, three of 13 from there to 0.7, and seven of nine at +1 within 0.6, but none of 13 deeper forms. With electrons kept at the defect, 39 levels moved by 0.05 eV (root mean square; 4% of that gap), and 81 formation energies by 0.06, but 20 others, in which more than five atoms move over 0.5 Å, by 0.18 (15%). Those tests were made before starts that rearrange the film were added at −1. With about twice the starts, that form's energy then stayed within 0.05 eV at 11 of 16 sites, fell at two, by up to 0.7 eV (about half of r²SCAN's gap), and rose at three, by up to 0.5. In cells eight times as large, 20 forms with two electrons trapped beside one H were relaxed again too. Five of the nine whose filled level lay over r²SCAN's conduction edge or within 0.3 eV of it gave them to the band, but none of 11 deeper ones. With their electrons kept, their levels moved by 0.05 eV (root mean square; 3% of r²SCAN's gap).", "lab_check": "Nothing that this method gives for defects in this film has been checked against measurements. Against six measured amorphous oxides with Sn or Mg, HSE06's gaps were on average 31% too narrow, and HISS's and DD-PBE0's 12 and 15% off (root mean squares). What follows is of the same method in oxides of In, Ga and Zn alone. We found no measured thermodynamic level or formation energy of this defect in an amorphous film, so those and their trends with composition are unchecked. In crystalline ZnO, r²SCAN makes H on an O site a shallow donor, as is observed. Five of hydrogen's harmonic wavenumbers in crystalline ZnO and In₂O₃ were 5.3% from measured ones in r²SCAN (root mean square, with the stretches' anharmonicity taken out), which just misses our bar of 5%. This defect's two were 8% low and 5% high. HSE06's gap of amorphous InGaZnO₄ is 21% under measured ones, and DD-PBE0's and HISS's are 8 to 9% over.", "cell": {"atoms": "In50 W10 O105", "side_Å": 13.16, "film's_density_g/cm³": 6.73}, "site": "cell 4, site 111 (In2W), an O that was chosen at random, apart from its cell's others, but its defect then led to a lower form of the cell, in which it needn't be a typical one", "that_O_in_the_perfect_film": {"its_metals_(and_how_many_O_each_has)": "W at 2.02 Å (6 O), In at 2.05 Å (5 O), In at 2.11 Å (7 O)", "Bader_charge_e": -1.23, "electron's_potential_energy_over_the_mean_at_O_eV": 0.16, "atoms_within_3.5_Å_xyz": "O 0.00 0.00 0.00; W 0.58 -1.43 1.30; In -1.84 -0.28 -0.86; In 1.55 0.25 -1.42; O -0.96 -0.94 2.16; O 2.32 -1.08 0.32; O 1.49 2.20 0.13; O -0.21 -0.93 -2.50; O -0.12 -2.67 0.16; O -1.23 2.44 -0.69; O 1.42 -0.02 2.59; W 0.04 3.20 0.37; O -3.10 0.70 0.79; O 0.85 1.68 -2.76; O -0.74 2.59 2.01; O -2.91 -1.90 -0.01"}, "cell's_gap_eV": {"r²SCAN": 1.83, "HSE06": 2.84, "DD-PBE0": 3.63, "HISS": 3.75, "HSE06, relaxed": 2.9}, "calculated_static_permittivity_in_the_correction": 15.1, "charges": [{"charge": "+1", "starting_structures": "30", "hydrogen_is": "H on metal", "hydrogen": [{"nearest_O_Å": 2.461, "its_metals": "In at 1.80 Å (4 O), In at 2.31 Å (6 O)", "Bader_charge_e": -0.45}], "from_the_chosen_site_Å": 0.24, "film's_change": {"furthest_move": "O by 0.28 Å", "bonds_broken": "1 In–O"}, "atoms_within_3.5_Å_xyz": "H 0.00 0.00 0.00; In -1.61 -0.31 -0.74; W 0.83 -1.55 1.41; In 1.80 0.18 -1.43; O -0.72 -0.93 2.16; O 0.11 -0.99 -2.33; O 2.30 -1.08 0.25; O 1.64 1.99 0.18; O -1.04 2.36 -0.58; O 0.05 -2.65 0.21; O 1.64 -0.07 2.63; O -2.91 0.66 0.88; W 0.26 3.11 0.43; O -0.50 2.49 2.08; O -2.70 -1.93 0.04; O 1.10 1.64 -2.70; In -1.95 0.93 2.71", "H's_wavenumbers_cm⁻¹": [1480, 869, 849], "formation_energy_eV": {"r²SCAN": 3.17, "HSE06": 3.13, "DD-PBE0": 3.5, "HISS": 3.76, "HSE06, relaxed": 3.14}, "of_which_the_images'_correction_in_r²SCAN_eV": 0.08, "to_add_for_a_free_energy_eV": {"for its O, against 0.2 bar of O₂": {"100 °C": -0.41}, "for its H, against 0.05 bar of H₂": {"100 °C": 0.31, "250 °C": 0.44}, "note": "Those two gases can't be in equilibrium together. In H₂, water sets a far lower potential for O, which wasn't calculated."}}, {"charge": "0", "starting_structures": "10, of which 7 gave electrons to the conduction band", "hydrogen_is": "H on metal", "hydrogen": [{"nearest_O_Å": 2.471, "its_metals": "In at 1.90 Å (6 O), W at 1.96 Å (5 O)", "Bader_charge_e": -0.48}], "trapped_electrons": {"of_the_highest_filled_level": "In with 5 O has 34% (and gains 0.46 e)"}, "from_the_chosen_site_Å": 0.16, "film's_change": {"furthest_move": "In by 1.92 Å", "move_over_0.5_Å": "1 In", "bonds_broken": "2 In–O", "bonds_made": "3 In–O"}, "trapped_electrons'_Kohn–Sham_level_eV": {"r²SCAN": -0.18, "HSE06": -0.6, "DD-PBE0": -1.31, "HISS": -1.02, "HSE06, relaxed": -0.77}, "formation_energy_eV": {"r²SCAN": 4.4, "HSE06": 4.31, "DD-PBE0": 4.33, "HISS": 4.7, "HSE06, relaxed": 4.3}}, {"charge": "−1", "starting_structures": "79, of which 40 gave electrons to the conduction band, 2 went to another place or bonding and 2 trapped their charge elsewhere in the film", "hydrogen_is": "H on metal", "hydrogen": [{"nearest_O_Å": 2.464, "its_metals": "In at 1.90 Å (6 O), W at 1.96 Å (5 O)", "Bader_charge_e": -0.48}], "trapped_electrons": {"of_the_highest_filled_level": "In with 4 O has 38% (and gains 0.95 e)"}, "from_the_chosen_site_Å": 0.2, "film's_change": {"furthest_move": "In by 1.73 Å", "move_over_0.5_Å": "1 In", "bonds_broken": "2 In–O"}, "atoms_within_3.5_Å_xyz": "H 0.00 0.00 0.00; In 1.33 0.26 -1.33; W 0.44 -1.39 1.32; O -0.28 -2.45 0.02; O 2.22 -1.06 0.35; O -1.08 -0.83 2.11; O 1.24 2.21 0.23; O -0.05 -0.86 -2.67; O 1.29 0.03 2.56; O -1.51 2.61 -0.48; O 0.66 1.77 -2.58; In -2.17 -1.77 -1.62; W -0.17 3.28 0.50", "H's_wavenumbers_cm⁻¹": [1396, 1158, 780], "trapped_electrons'_Kohn–Sham_level_eV": {"r²SCAN": -0.2, "HSE06": -0.66, "DD-PBE0": -1.38, "HISS": -1.02, "HSE06, relaxed": -0.88}, "formation_energy_eV": {"r²SCAN": 4.57, "HSE06": 4.19, "DD-PBE0": 3.87, "HISS": 4.32, "HSE06, relaxed": 4.13}, "of_which_the_images'_correction_in_r²SCAN_eV": 0.09, "to_add_for_a_free_energy_eV": {"for its O, against 0.2 bar of O₂": {"100 °C": -0.41}, "for its H, against 0.05 bar of H₂": {"100 °C": 0.32}, "note": "Those two gases can't be in equilibrium together. In H₂, water sets a far lower potential for O, which wasn't calculated."}}], "level_(+1/−1)_from_the_conduction_edge_eV": {"r²SCAN": 0.7, "HSE06": 0.53, "DD-PBE0": 0.19, "HISS": 0.28, "HSE06, relaxed": 0.5}, "stable_charge_at_the_conduction_edge,_before_any_hop": {"r²SCAN": "+1", "HSE06": "+1", "DD-PBE0": "+1", "HISS": "+1", "HSE06, relaxed": "+1"}, "those_methods_agree_on_it": true, "notes": ["Adding this defect and undoing it lowered the cell by 0.08 eV in r²SCAN, so the search began again from the lower cell, in which the chosen O may have moved, and all values are counted from that.", "At charge 0, in r²SCAN, the highest filled level lies over the conduction edge or within 0.6 eV of it, so in a larger cell the band may take its electrons.", "At charge −1, in r²SCAN, the highest filled level lies over the conduction edge or within 0.3 eV of it, so in a larger cell the band may take its electrons.", "At charge −1, a start whose charge was trapped further off, and so doesn't count as this defect's, lay 0.3 eV lower in the search."], "note_on_the_runs": "A run of rough relaxations has up to four, with the time of all and the steps of the longest.", "run_times": ["rough r²SCAN relaxations of a search, in our DFT code, 78 runs (165 atoms): 79 to 3,222 s each on 4 vCPUs (AMD EPYC, AMD EPYC 9755, Intel Xeon).", "relaxations with a learned potential, and not DFT, 5 runs (165 atoms): 7 to 9 s each on one shared H100.", "r²SCAN relaxation and single point, in our DFT code, 6 runs (165 atoms): 216 to 498 s each on 8 vCPUs (AMD EPYC, AMD EPYC 9755, Intel Xeon).", "single points in HSE06, DD-PBE0, HISS, with the search for lower states, in our DFT code, 4 runs (165 atoms): 51 to 90 s each on one H100.", "HSE06 relaxation and single point, in our DFT code, 4 runs (165 atoms): 24 to 60 s each on one H100.", "r²SCAN force constants by finite differences, in our DFT code, 3 runs (165 atoms): 170 to 390 s each on 8 vCPUs (AMD EPYC, Intel Xeon).", "the molecule O₂ in each method, in our DFT code (2 atoms): 322 s on 8 vCPUs (Intel Xeon).", "the molecule H₂ in each method, in our DFT code (2 atoms): 44 s on one H200.", "single points in r²SCAN, HSE06, DD-PBE0, HISS, with the search for lower states, in our DFT code (165 atoms): 156 s on one H100.", "single points in HSE06, with the search for lower states, in our DFT code (165 atoms): 42 s on one H100."]}